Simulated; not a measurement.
{"formula": "UAsTe", "space_group": "P4/nmm", "property": "electric field gradients and quadrupole couplings", "method": {"name": "r²SCAN+rVV10", "program": "dft", "known_error": "In our tests on 74 crystals, none a known magnet or with a U, 83 quadrupole couplings lay typically 10% from the measured ones, but small ones can be far off, and in four salts with nearly degenerate d orbitals Fe's Mössbauer splittings were mostly 1.6 to 3 times too large."}, "notes": ["The gradients are for atoms at rest. Vzz is the tensor's principal value of largest size. A coupling is the size of eQVzz/h, for the isotope's tabulated quadrupole moment Q (Stone, IAEA, INDC(NDS)-0833, 2021).", "Spin–orbit coupling is left out, which can move the gradients at and beside U and Te. In our tests it moved some heavy elements' by next to nothing, and Bi's in Bi₂Se₃ by over half.", "The gradients are those of the magnetic state, whose order, uneven filling of the orbitals or slight distortion can give a site a gradient or an asymmetry that the structure's symmetry forbids. Where it makes a site's atoms differ, the largest is given. An NQR line leaves out the hyperfine field of that order, which would split it.", "The remaining notes are on the crystal's structure and ground state.", "A real form can lie above another if it is made at high pressure or temperature. DFT can also misrank two forms, as r²SCAN puts rutile above anatase, and hcp Co above bcc.", "A partly filled 5f shell has several states in r²SCAN, and a calculation can end in one that is up to 0.1 eV per atom above the lowest, with another gap and another ranking of the magnetic orders. In our tests, r²SCAN's volumes for metals with moments on uranium ran from 4% too small to 7% too large.", "DFT can miss strong correlation in the 5f bands of uranium, so the real states at the Fermi level may be quite different.", "r²SCAN+rVV10 can give a metal moments that are too large, or that the real one lacks, and can choose the wrong order."], "caution": "Some of these results are doubtful; see the notes after them.", "values": {"sites": {"U": {"Vzz_1e21_V_per_m2": null}, "As": {"Vzz_1e21_V_per_m2": -28.6, "asymmetry": 0.0, "Vzz_axis": "along c", "isotope": "75As", "quadrupole_coupling_size_MHz": 215, "highest_NQR_line_MHz": 107}, "Te": {"Vzz_1e21_V_per_m2": -3.21, "asymmetry": 0.0}}}, "structure": {"origin_choice": 2, "cell": {"a": 4.129, "c": 9.07}, "sites": [["U", "2c", 0.25, 0.25, 0.2474], ["As", "2a", 0.75, 0.25, 0], ["Te", "2c", 0.25, 0.25, 0.6263]], "relaxed_in": "r²SCAN+rVV10", "starting_structure": "a measured one from the Crystallography Open Database"}, "ground_state": {"method": "r²SCAN+rVV10", "program": "dft", "energy_above_hull_meV_per_atom": 9, "magnetic_order": "ferromagnetic", "kind_of_order_is_decided_in_this_method": false}, "notes_on_the_results": {"notes": ["In 10²¹ V/m², Vzz comes out as +4.24 (asymmetry 0.00) at U. That isn't given as a value, since the f shell may be partly filled, and this calculation can't be relied on for which of its orbitals are filled.", "By Löwdin's projections, As's p orbital along the axis of Vzz holds 1.35 electrons, and the two across it 1.01 each on average. These counts move charge from anions to cations, so they compare only between sites with like neighbours, and to about 0.03 electron. In our tests such counts followed large changes of a gradient, but not always those of about 10%.", "At Te, a coarser mesh of k-points may change the gradient by up to a quarter, or by 0.04 × 10²¹ V/m² where it is small.", "The remaining notes are on the crystal's structure and ground state.", "The crystal lies 9 meV per atom above another structure of this formula, a measured one (COD 9008359) in space group I4/mmm.", "The ground state's moments on uranium are the spins alone, without the orbital moments that spin–orbit coupling brings. The real moments on uranium, and their order, may be quite different, and in many such metals they vanish.", "The magnetic order is undecided, since the lowest states are too close to rank with confidence."]}, "run_times": {"this_property": ["r²SCAN+rVV10 single point with electric field gradients, 2 runs (6 atoms, spin-polarised): 36 s (1,210 k-points) and 64 s (2,560 k-points) on 16 vCPUs (AMD EPYC).", "r²SCAN+rVV10 single point (6 atoms, 576 k-points, spin-polarised): 79 s on 4 vCPUs (AMD EPYC).", "Together these used 32 vCPU-minutes."]}}